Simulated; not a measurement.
{"formula": "Cu2BS3", "space_group": "Cmc2_1", "property": "electric field gradients and quadrupole couplings", "method": {"name": "r²SCAN", "program": "dft", "known_error": "In our tests on 74 crystals, 83 quadrupole couplings of various elements lay typically 10% from the measured ones, and within 25% four times in five, though small ones can be far off."}, "notes": ["The gradients are for atoms at rest. Vzz is the tensor's principal value of largest size. A coupling is the size of eQVzz/h, for the isotope's tabulated quadrupole moment Q (Stone, IAEA, INDC(NDS)-0833, 2021). A site's number counts its element's sites in the structure's order."], "caution": "Some of these results are doubtful; see the notes after them.", "values": {"sites": {"Cu": {"Vzz_1e21_V_per_m2": -1.69, "asymmetry": 0.35, "Vzz_axis": "at 24° to its shortest bond (to S)", "isotope": "63Cu", "quadrupole_coupling_size_MHz": 9.01, "highest_NQR_line_MHz": 4.6}, "B": {"Vzz_1e21_V_per_m2": 0.62, "asymmetry": 0.58, "isotope": "11B", "quadrupole_coupling_size_MHz": 0.606, "highest_NQR_line_MHz": 0.32}, "S1": {"Vzz_1e21_V_per_m2": -10.5, "asymmetry": 0.91, "isotope": "33S", "quadrupole_coupling_size_MHz": 17.6, "highest_NQR_line_MHz": 9.92}, "S2": {"Vzz_1e21_V_per_m2": 7.93, "asymmetry": 0.31, "isotope": "33S", "quadrupole_coupling_size_MHz": 13.3, "highest_NQR_line_MHz": 6.76}}}, "structure": {"cell": {"a": 10.412, "b": 6.106, "c": 5.745}, "sites": [["Cu", "8b", 0.1591, 0.1588, 0], ["B", "4a", 0, 0.3486, 0.4774], ["S", "4a", 0, 0.3637, 0.8327], ["S", "8b", 0.1506, 0.1936, 0.3853]], "relaxed_in": "r²SCAN", "starting_structure": "a calculated one from the Alexandria database"}, "ground_state": {"method": "r²SCAN", "program": "dft", "energy_above_hull_meV_per_atom": 18, "magnetic_order": "none"}, "notes_on_the_results": {"notes": ["By Löwdin's projections, Cu's d orbitals hold 9.68 electrons, and dxy + dx²−y² − (dxz + dyz)/2 − dz² is −0.02, with z along the axis of Vzz. These counts move charge from anions to cations, so they compare only between sites with like neighbours, and to about 0.03 electron. A positive imbalance makes Vzz more positive, but uneven p orbitals, which aren't counted, often outweigh it.", "At B, S1 and S2, a coarser mesh of k-points may change the gradient by up to a quarter, or by 0.04 × 10²¹ V/m² where it is small.", "Where the asymmetry is near 1, Vzz's sign and axis say little.", "The remaining notes are on the crystal's structure and ground state.", "Another structure of this formula, one built by analogy with a form of Cu₂GaS₃, in space group Cc, lies 16 meV per atom below the crystal."]}, "run_times": {"this_property": ["r²SCAN single point with electric field gradients, 2 runs (12 atoms): 13 s (504 k-points) and 20 s (1,024 k-points) on 16 vCPUs (AMD EPYC).", "r²SCAN single point (12 atoms, 504 k-points): 17 s on 16 vCPUs (AMD EPYC).", "Together these used 13 vCPU-minutes."]}}